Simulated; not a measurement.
{"formula": "Hf5Si3", "space_group": "P6_3/mcm", "property": "phonon spectrum", "method": {"name": "harmonic phonons by finite displacements in r²SCAN", "program": "The DFT code for the forces and phonopy 4.13 for the interpolation, with our own scripts for the force constants and sums", "known_error": "In our tests on crystals that r²SCAN makes metals without moments, the entropy at 298 K was typically 2% from the measured one and at worst 13% too low (13 crystals), the highest optical frequency at Γ, without any longitudinal shift, typically 4% and at worst 14% (14), and the zone's boundary wasn't tested."}, "notes": ["The force constants are from frozen waves at 4 distinct wavevectors, on a superlattice that is at least 10 Å across.", "The electrons are smeared by 0.15 eV, which weakens any anomaly that comes from the Fermi surface.", "The sums over the modes are given whether or not the crystal survives to each temperature, and leave out anharmonicity, thermal expansion and the electrons' part.", "The k-points can move a metal's low modes far: in our tests a denser mesh raised one by half in one metal, and made a large imaginary one real in another.", "An instability that the Fermi surface causes between the calculated wavevectors could be missed, as could a weak one to a uniform strain.", "The Debye temperature is that of a Debye spectrum with the same mean frequency, and can lie far from the usual one, which rests on the sound waves.", "The dispersion's lines are in the reciprocal axes of the conventional cell, and run from Γ up to the wave that doubles the primitive cell. A point with * is interpolated, which is least sure for the lowest branches, and can make a real mode imaginary.", "The values leave out spin–orbit coupling."], "structure": {"cell": {"a": 7.863, "c": 5.479}, "sites": [["Hf", "4d", "1/3", "2/3", 0], ["Hf", "6g", 0.2529, 0, 0.25], ["Si", "6g", 0.6096, 0, 0.25]], "relaxed_in": "r²SCAN", "starting_structure": "a calculated one from the Materials Project"}, "values": {"has_imaginary_modes": false, "highest_frequency_cm-1": 378, "optical_frequencies_at_gamma_cm-1": [79, 79, 95, 95, 98, 98, 108, 110, 116, 117, 117, 117, 119, 119, 121, 121, 121, 138, 138, 139, 142, 143, 143, 145, 145, 226, 231, 247, 262, 262, 263, 263, 267, 327, 332, 335, 335, 336, 336, 361, 361, 374, 374, 374, 376], "frequencies_at_zone_boundary_cm-1": {"M": [57, 60, 70, 78, 85, 88, 94, 98, 103, 103, 109, 110, 111, 112, 113, 115, 115, 117, 125, 126, 126, 128, 141, 141, 142, 145, 145, 146, 226, 229, 252, 254, 259, 264, 268, 270, 326, 331, 332, 332, 334, 335, 357, 365, 373, 375, 376, 377], "A": [79, 79, 79, 79, 96, 96, 100, 100, 100, 100, 112, 112, 114, 114, 114, 114, 123, 123, 123, 123, 138, 138, 150, 150, 150, 150, 158, 158, 160, 160, 253, 253, 253, 253, 253, 253, 326, 326, 338, 338, 338, 338, 367, 367, 367, 367, 378, 378], "L": [85, 85, 88, 88, 94, 94, 98, 98, 99, 99, 111, 111, 111, 111, 118, 118, 122, 122, 122, 122, 134, 134, 141, 141, 150, 150, 160, 160, 162, 162, 251, 251, 251, 251, 255, 255, 330, 330, 333, 333, 333, 333, 367, 367, 370, 370, 374, 374]}, "dispersion_cm-1": {"(ζ, 0, 0)": {"ζ = 0": [0, 0, 0, 79, 79, 95, 95, 98, 98, 108, 110, 116, 117, 117, 117, 119, 119, 121, 121, 121, 138, 138, 139, 142, 143, 143, 145, 145, 226, 231, 247, 262, 262, 263, 263, 267, 327, 332, 335, 335, 336, 336, 361, 361, 374, 374, 374, 376], "ζ = 1/4*": [34, 36, 60, 77, 81, 91, 93, 98, 99, 108, 109, 112, 113, 114, 116, 116, 117, 118, 123, 124, 134, 138, 140, 140, 142, 142, 145, 147, 226, 231, 248, 258, 260, 265, 266, 268, 327, 332, 333, 334, 335, 335, 359, 363, 374, 374, 375, 376], "ζ = 1/2": [57, 60, 70, 78, 85, 88, 94, 98, 103, 103, 109, 110, 111, 112, 113, 115, 115, 117, 125, 126, 126, 128, 141, 141, 142, 145, 145, 146, 226, 229, 252, 254, 259, 264, 268, 270, 326, 331, 332, 332, 334, 335, 357, 365, 373, 375, 376, 377]}, "(ζ, ζ, 0)": {"ζ = 0": [0, 0, 0, 79, 79, 95, 95, 98, 98, 108, 110, 116, 117, 117, 117, 119, 119, 121, 121, 121, 138, 138, 139, 142, 143, 143, 145, 145, 226, 231, 247, 262, 262, 263, 263, 267, 327, 332, 335, 335, 336, 336, 361, 361, 374, 374, 374, 376], "ζ = 1/3*": [68, 68, 74, 75, 75, 81, 96, 96, 103, 103, 107, 107, 111, 116, 116, 116, 122, 122, 123, 123, 130, 130, 133, 140, 140, 142, 142, 150, 228, 228, 254, 254, 257, 265, 265, 272, 326, 331, 331, 331, 334, 334, 355, 369, 369, 376, 376, 377], "ζ = 1/2": [57, 60, 70, 78, 85, 88, 94, 98, 103, 103, 109, 110, 111, 112, 113, 115, 115, 117, 125, 126, 126, 128, 141, 141, 142, 145, 145, 146, 226, 229, 252, 254, 259, 264, 268, 270, 326, 331, 332, 332, 334, 335, 357, 365, 373, 375, 376, 377]}, "(0, 0, ζ)": {"ζ = 0": [0, 0, 0, 79, 79, 95, 95, 98, 98, 108, 110, 116, 117, 117, 117, 119, 119, 121, 121, 121, 138, 138, 139, 142, 143, 143, 145, 145, 226, 231, 247, 262, 262, 263, 263, 267, 327, 332, 335, 335, 336, 336, 361, 361, 374, 374, 374, 376], "ζ = 1/4*": [44, 44, 67, 89, 89, 95, 95, 98, 98, 102, 112, 112, 115, 115, 117, 117, 121, 121, 122, 125, 132, 132, 139, 143, 146, 146, 149, 149, 205, 210, 247, 258, 258, 258, 258, 263, 326, 330, 336, 336, 337, 337, 363, 363, 372, 372, 376, 377], "ζ = 1/2": [79, 79, 79, 79, 96, 96, 100, 100, 100, 100, 112, 112, 114, 114, 114, 114, 123, 123, 123, 123, 138, 138, 150, 150, 150, 150, 158, 158, 160, 160, 253, 253, 253, 253, 253, 253, 326, 326, 338, 338, 338, 338, 367, 367, 367, 367, 378, 378]}}, "density_of_states": {"bin_width_cm-1": 20, "percent_of_modes": [0, 0, 1, 4, 14, 16, 12, 11, 1, 1, 1, 1, 9, 4, 0, 0, 12, 1, 12]}, "mean_frequency_cm-1": 194, "mean_frequency_by_element_cm-1": {"Hf": 126, "Si": 308}, "debye_temperature_of_the_mean_frequency_K": 373, "widest_gap_cm-1": 54, "branch_groups": [{"branches": 30, "range_cm-1": [0, 231], "kinetic_energy_percent": {"Hf": 96}}, {"branches": 6, "range_cm-1": [247, 272], "kinetic_energy_percent": {"Si": 92}}, {"branches": 6, "range_cm-1": [326, 338], "kinetic_energy_percent": {"Si": 95}}, {"branches": 6, "range_cm-1": [355, 378], "kinetic_energy_percent": {"Si": 96}}], "zero_point_energy_meV_per_atom": 36.1, "vibrational_free_energy_meV_per_atom": {"50 K": 36, "100 K": 32, "200 K": 15, "298 K": -13, "600 K": -140, "1000 K": -367}, "vibrational_entropy_J_per_K_mol_atoms": {"50 K": 3.0, "100 K": 10.3, "200 K": 22.6, "298 K": 31.4, "600 K": 48.0, "1000 K": 60.6}, "isochoric_heat_capacity_J_per_K_mol_atoms": {"50 K": 6.8, "100 K": 14.4, "200 K": 20.7, "298 K": 22.8, "600 K": 24.4, "1000 K": 24.7}, "isochoric_specific_heat_at_298_K_J_per_g_K": 0.187, "mean_on_site_force_constant_N_per_m": {"Hf": 191, "Si": 165}, "rms_displacement_along_one_axis_at_298_K_Å": {"Hf": 0.061, "Si": 0.069}, "rms_displacement_along_one_axis_at_0_K_Å": {"Hf": 0.029, "Si": 0.046}, "rms_displacement_by_axis_at_298_K_Å": {"Hf": {"c": 0.064, "perpendicular to c": 0.06}, "Si": {"c": 0.08, "perpendicular to c": 0.062}}}, "ground_state": {"method": "r²SCAN", "program": "dft", "energy_above_hull_meV_per_atom": 38, "magnetic_order": "none"}, "notes_on_the_results": {"notes": ["The zone's boundary is listed only where a wave doubles the cell. The softest mode there has 93% of its kinetic energy on Hf, and moves the atoms mostly along c. Hf moves furthest."]}, "run_times": {"this_property": ["r²SCAN single point, 25 runs: from 23 s (16 atoms, 480 k-points) to 13 min (32 atoms, 240 k-points) on 16 vCPUs, summing to 1.9 h.", "phonopy, phonon spectrum and thermal properties from given force constants (16 atoms): 2 s on 4 vCPUs (Intel Xeon).", "phonopy, phonon density of states from given force constants (16 atoms): 2 s on 4 vCPUs (Intel Xeon).", "phonopy, phonon dispersion from given force constants (16 atoms): 2 s on 4 vCPUs (Intel Xeon).", "Together these used 31 vCPU-hours."]}}